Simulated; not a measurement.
{"formula": "La3Ni", "space_group": "Pnma", "property": "formation and cohesive energy", "units": {"formation energy": "eV per atom", "cohesive energy": "eV per atom"}, "notes": ["These energies are for 0 K, without zero-point motion, and without spin–orbit coupling unless their method names it.", "The starting structure is a calculated one from the Materials Project, with 16 atoms in the primitive cell.", "Each ground state has the lowest of a few collinear magnetic orders, which needn't be the real crystal's.", "A method without structure_from relaxed the crystal itself. Its time sums all of its runs on this crystal, with any search of magnetic orders. A method with structure_from starts from that ground state, whose runs its time leaves out, and so does one with relaxed_again_from, which then relaxes the crystal by its own method. Runs on elements and free atoms, which many crystals share, are mostly left out too. Machines differ, so like runs' times can differ severalfold. K-points are counted before symmetry."], "notes_on_several_methods": [{"methods": ["B3LYP", "HSE06", "HSE06+D3", "HSEsol", "PBE0", "r²SCAN0", "r²SCANh"], "note": "Elemental Ni's magnetic order and energy are in doubt, since its d orbitals have several states. In our tests in HSE06, a ferromagnet of lower symmetry lay 0.05 eV per atom below the cubic one that was compared."}], "calculated": {"learned potentials": [{"method": "MACE-MPA-0 (a learned potential that was trained on PBE), at its own relaxed structure and not DFT's", "program": "UPET 0.3.1; MACE 0.3.16; ASE 3.30", "values": {"formation energy": -0.204}, "vCPU_hours": 0.4, "longest_run": "The learned potentials MACE-MPA-0, PET-MAD, PET-OMat and PET-OMATPES, relaxation in each (6 atoms): 48 s on 4 vCPUs (AMD EPYC)", "time_is_shared_with": ["PET-OMATPES", "PET-OMat"]}, {"method": "PET-OMat (a learned potential that was trained on PBE), at its own relaxed structure and not DFT's", "program": "UPET 0.3.1; MACE 0.3.16; ASE 3.30", "values": {"formation energy": -0.192}, "vCPU_hours": 0.4, "longest_run": "The learned potentials MACE-MPA-0, PET-MAD, PET-OMat and PET-OMATPES, relaxation in each (6 atoms): 48 s on 4 vCPUs (AMD EPYC)", "time_is_shared_with": ["PET-OMATPES", "MACE-MPA-0"]}, {"method": "PET-OMATPES (a learned potential that was trained on r²SCAN), at its own relaxed structure and not DFT's", "program": "UPET 0.3.1; MACE 0.3.16; ASE 3.30", "values": {"formation energy": -0.167}, "vCPU_hours": 0.4, "longest_run": "The learned potentials MACE-MPA-0, PET-MAD, PET-OMat and PET-OMATPES, relaxation in each (6 atoms): 48 s on 4 vCPUs (AMD EPYC)", "time_is_shared_with": ["PET-OMat", "MACE-MPA-0"]}], "the local density approximation": [{"method": "LDA", "program": "our DFT code", "notes": ["Its PAW files were made for PBE, and in tests two programs' LDA formation energies typically differed by 0.01 eV per atom, and by 0.02 in oxides."], "values": {"formation energy": -0.165}, "magnetic_order": "none", "vCPU_hours": 1.4, "longest_run": "Our DFT code, LDA single point (16 atoms, 90 k-points, spin-polarised, light settings): 1.8 min on 4 vCPUs (AMD EPYC)"}], "GGAs": [{"method": "AM05", "program": "VASP 6.6.1", "values": {"formation energy": -0.155}, "magnetic_order": "none"}, {"method": "BLYP", "program": "our DFT code", "values": {"formation energy": -0.264}, "magnetic_order": "none", "vCPU_hours": 1.7, "longest_run": "Our DFT code, BLYP single point (16 atoms, 72 k-points, spin-polarised, light settings): 87 s on 4 vCPUs (AMD EPYC)"}, {"method": "PBE", "program": "VASP 6.6.1", "values": {"formation energy": -0.19}, "magnetic_order": "none"}, {"method": "PBE", "program": "our DFT code", "values": {"formation energy": -0.187}, "magnetic_order": "none", "vCPU_hours": 1.5, "longest_run": "Our DFT code, PBE single point (16 atoms, 72 k-points, spin-polarised, light settings): 86 s on 4 vCPUs (AMD EPYC)"}, {"method": "PBEsol", "program": "our DFT code", "values": {"formation energy": -0.164}, "magnetic_order": "none", "vCPU_hours": 1.6, "longest_run": "Our DFT code, PBEsol single point (16 atoms, 72 k-points, spin-polarised, light settings): 83 s on 4 vCPUs (AMD EPYC)"}, {"method": "PBEsol", "program": "VASP 6.6.1", "values": {"formation energy": -0.167}, "magnetic_order": "none"}, {"method": "revPBE", "program": "our DFT code", "values": {"formation energy": -0.192}, "magnetic_order": "none", "vCPU_hours": 1.5, "longest_run": "Our DFT code, revPBE single point (16 atoms, 72 k-points, spin-polarised, light settings): 75 s on 4 vCPUs (AMD EPYC)"}, {"method": "RPBE", "program": "our DFT code", "values": {"formation energy": -0.193}, "magnetic_order": "none", "vCPU_hours": 1.5, "longest_run": "Our DFT code, RPBE single point (16 atoms, 72 k-points, spin-polarised, light settings): 87 s on 4 vCPUs (AMD EPYC)"}], "GGAs with dispersion forces": [{"method": "BEEF-vdW", "program": "VASP 6.6.1", "values": {"formation energy": -0.204}, "magnetic_order": "none"}, {"method": "optB86b-vdW", "program": "VASP 6.6.1", "values": {"formation energy": -0.192}, "magnetic_order": "none"}, {"method": "optB88-vdW", "program": "VASP 6.6.1", "values": {"formation energy": -0.224}, "magnetic_order": "none"}, {"method": "PBE+D3", "program": "our DFT code", "values": {"formation energy": -0.166}, "magnetic_order": "none", "vCPU_hours": 1.6, "longest_run": "Our DFT code, PBE+D3 single point (16 atoms, 72 k-points, spin-polarised, light settings): 99 s on 4 vCPUs (AMD EPYC)"}, {"method": "rev-vdW-DF2", "program": "VASP 6.6.1", "values": {"formation energy": -0.201}, "magnetic_order": "none"}, {"method": "revPBE+D3", "program": "our DFT code", "values": {"formation energy": -0.142}, "magnetic_order": "none", "vCPU_hours": 1.8, "longest_run": "Our DFT code, revPBE+D3 single point (16 atoms, 90 k-points, spin-polarised, light settings): 1.9 min on 4 vCPUs (AMD EPYC)"}, {"method": "rVV10", "program": "VASP 6.6.1", "values": {"formation energy": -0.191}, "magnetic_order": "none"}, {"method": "vdW-DF-cx", "program": "VASP 6.6.1", "values": {"formation energy": -0.179}, "magnetic_order": "none"}, {"method": "vdW-DF2", "program": "VASP 6.6.1", "values": {"formation energy": -0.274}, "magnetic_order": "none"}, {"method": "vdW-DF3-opt2", "program": "VASP 6.6.1", "values": {"formation energy": -0.2}, "magnetic_order": "none"}, {"method": "BEEF-vdW, with its ensemble's spread", "program": "VASP 6.6.1", "relaxed_again_from": "r²SCAN", "uncertainty_of_the_calculation": {"formation energy": 0.06}, "values": {"formation energy": -0.204}}], "meta-GGAs": [{"method": "LAK", "program": "VASP 6.6.1", "values": {"formation energy": -0.091}, "magnetic_order": "ferromagnetic, undecided", "notes_on_the_results": {"notes": ["Its formation energy is from double hcp La (space group P6_3/mmc, antiferromagnetic in LAK, unlike the real metal) and ferromagnetic fcc Ni (space group Fm-3m)."]}}, {"method": "MS2", "program": "VASP 6.6.1", "values": {"formation energy": -0.131}, "magnetic_order": "none"}, {"method": "revTPSS", "program": "VASP 6.6.1", "notes": ["In our tests this functional took one or more elements, which it isn't run on, to energies that seem too low by over 0.1 eV per atom. A compound could do the same."], "values": {"formation energy": -0.12}, "magnetic_order": "none"}, {"method": "r²SCAN", "program": "our DFT code", "values": {"formation energy": -0.167, "cohesive energy": 4.28}, "magnetic_order": "ferromagnetic, undecided", "vCPU_hours": 4.4, "longest_run": "Our DFT code, r²SCAN single point (16 atoms, 72 k-points, spin-polarised, light settings): 9.4 min on 4 vCPUs (Intel Xeon 6975P-C)"}, {"method": "r²SCAN", "program": "VASP 6.6.1", "values": {"formation energy": -0.167, "cohesive energy": 4.27}, "magnetic_order": "ferromagnetic, undecided"}, {"method": "r²SCAN+D3", "program": "our DFT code", "values": {"formation energy": -0.158}, "magnetic_order": "none", "vCPU_hours": 4.1, "longest_run": "Our DFT code, r²SCAN+D3 relaxation (16 atoms, 90 k-points, spin-polarised, 9 steps): 3.7 min on 16 vCPUs (Intel Xeon)"}, {"method": "r²SCAN+D4", "program": "our DFT code", "values": {"formation energy": -0.157}, "magnetic_order": "none", "vCPU_hours": 6.8, "longest_run": "Our DFT code, r²SCAN+D4 relaxation (16 atoms, 90 k-points, spin-polarised, 8 steps): 4.8 min on 16 vCPUs (AMD EPYC)"}, {"method": "r²SCAN+rVV10", "program": "our DFT code", "values": {"formation energy": -0.157, "cohesive energy": 4.56}, "magnetic_order": "none", "vCPU_hours": 3.6, "longest_run": "Our DFT code, r²SCAN+rVV10 relaxation (16 atoms, 90 k-points, spin-polarised, 9 steps): 4.8 min on 4 vCPUs (Intel Xeon 6975P-C)"}], "hybrid functionals": [{"method": "B3LYP", "program": "our DFT code", "values": {"formation energy": -0.271}, "magnetic_order": "none", "vCPU_hours": 24, "longest_run": "Our DFT code, B3LYP relaxation (16 atoms, 24 k-points, 8 steps): 23 min on 16 vCPUs (AMD EPYC)"}, {"method": "HSE06", "program": "our DFT code", "values": {"formation energy": -0.178}, "magnetic_order": "none", "vCPU_hours": 13, "longest_run": "Our DFT code, HSE06 relaxation (16 atoms, 24 k-points, 6 steps): 12 min on 16 vCPUs (AMD EPYC)", "notes_on_the_results": {"notes": ["Its formation energy is from double hcp La (space group P6_3/mmc) and fcc Ni (space group Fm-3m, antiferromagnetic in the lowest state that our search found in HSE06, unlike the real metal)."]}}, {"method": "HSE06+D3", "program": "our DFT code", "values": {"formation energy": -0.178}, "magnetic_order": "none", "vCPU_hours": 13, "longest_run": "Our DFT code, HSE06+D3 single point (16 atoms, 24 k-points, spin-polarised): 14 min on 16 vCPUs (Intel Xeon)"}, {"method": "HSEsol", "program": "our DFT code", "values": {"formation energy": -0.177}, "magnetic_order": "none", "vCPU_hours": 19, "longest_run": "Our DFT code, HSEsol relaxation (16 atoms, 24 k-points, 10 steps): 31 min on 16 vCPUs (Intel Xeon)"}, {"method": "PBE0", "program": "our DFT code", "values": {"formation energy": -0.189}, "magnetic_order": "none", "vCPU_hours": 22, "longest_run": "Our DFT code, PBE0 relaxation (16 atoms, 24 k-points, 9 steps): 23 min on 16 vCPUs (AMD EPYC)", "notes_on_the_results": {"notes": ["Its formation energy is from double hcp La (space group P6_3/mmc) and fcc Ni (space group Fm-3m, antiferromagnetic in the lowest state that our search found in PBE0, unlike the real metal)."]}}, {"method": "r²SCAN0", "program": "our DFT code", "values": {"formation energy": -0.158}, "magnetic_order": "ferromagnetic, too faint to trust", "vCPU_hours": 52, "longest_run": "Our DFT code, r²SCAN0 relaxation (16 atoms, 24 k-points, spin-polarised, 9 steps): 1.9 h on 16 vCPUs (AMD EPYC)", "notes_on_the_results": {"notes": ["Its formation energy is from double hcp La (space group P6_3/mmc) and fcc Ni (space group Fm-3m, antiferromagnetic in the lowest state that our search found in r²SCAN0, unlike the real metal)."]}}, {"method": "r²SCANh", "program": "our DFT code", "values": {"formation energy": -0.186}, "magnetic_order": "ferromagnetic, too faint to trust", "vCPU_hours": 36, "longest_run": "Our DFT code, r²SCANh relaxation (16 atoms, 24 k-points, spin-polarised, 10 steps): 79 min on 16 vCPUs (AMD EPYC)"}]}, "without_a_value": [{"methods": ["SCAN in VASP"], "why": "Our set-up doesn't run it."}, {"methods": ["r²SCAN in ABINIT"], "why": "It gave no result. It was stopped before it finished."}, {"methods": ["PBE+U in our DFT code"], "why": "Our set-up doesn't run it: PBE+U's Hubbard U and elements' energies were fitted to oxides, and don't hold in an alloy."}, {"methods": ["r²SCAN-L in VASP"], "why": "Our set-up doesn't run it."}, {"methods": ["OFR2 in VASP"], "why": "Our set-up doesn't run it."}, {"methods": ["AFQMC on cohesion, on r²SCAN in our DFT code"], "why": "Our set-up doesn't run it: This set-up of AFQMC has no energy for a free atom of Ni."}, {"methods": ["diffusion Monte Carlo on cohesion, on r²SCAN in our DFT code"], "why": "Our set-up doesn't run it: As it's set up here, diffusion Monte Carlo takes only an insulator without moments, and this crystal isn't one."}, {"methods": ["the RPA on formation and cohesion, on r²SCAN in our DFT code"], "why": "Our set-up doesn't run it: For the cell of this crystal, with 16 atoms in 488 Å³, one of the RPA's runs could outlast the 20 hours on 32 vCPUs that a run is given here. The time also goes by a cell's electrons and its symmetry, and is longer for a metal, a magnet or a narrow gap, which take a finer k-mesh here. That goes by its ground state in r²SCAN, and not by the real crystal."}]}